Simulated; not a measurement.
{"formula": "Na2BaMnCl8", "space_group": "P2/m", "property": "refractive index and optical absorption", "method": {"name": "r²SCAN+U+rVV10 by independent particles, moved to HSE06's gap, without excitons, local fields, phonons or spin–orbit coupling", "program": "dft", "known_error": "We have no test on magnets, and in our tests on 54 other crystals with direct gaps over 1.2 eV, it missed the refractive index measured below the gap by 3% on average."}, "notes": ["In a magnet one shift for all transitions is crude, and those within an ion's own shell, which colour many such crystals, are missing.", "The onsets share the error of HSE06's gap. In our tests on 44 magnetic insulators of 3d metals, HSE06 missed the measured gap, mostly an edge of absorption, by 0.7 eV on average, and was usually too wide.", "The remaining notes are on the crystal's structure and ground state.", "In our tests on five chlorides and bromides, the gap in r²SCAN with a U was up to 1.5 eV too narrow.", "r²SCAN+U+rVV10 can choose the wrong magnetic order, or give one to a crystal that really has none."], "caution": "The crystal's structure or ground state is in some doubt; see the notes after the results.", "values": {"refractive_index_at_long_wavelengths": 2.02, "electronic_permittivity": 4.08, "refractive_index_at_589_nm": 2.38, "refractive_index_at_589_nm_by_polarisation": {"nearly perpendicular to the ab plane": 2.28, "along b": 2.39, "at 5° from a": 2.48}, "birefringence_at_long_wavelengths": 0.096, "birefringence_at_589_nm": 0.202, "abbe_number": null, "onset_of_direct_absorption_at_1_per_μm_eV": 1.65, "onset_above_band_gap_eV": 0.01, "onset_of_direct_absorption_at_10_per_μm_eV": 2.2, "direct_absorption_at_589_nm_per_μm": 4.9, "efficiency_of_an_ideal_solar_cell_0.5_μm_thick_by_direct_absorption_percent": 29.2}, "structure": {"cell": {"a": 5.649, "b": 8.613, "c": 6.686, "beta": 113.01}, "sites": [["Na", "2i", 0, 0.2535, 0], ["Ba", "1c", 0, 0, 0.5], ["Mn", "1f", 0, 0.5, 0.5], ["Cl", "2m", 0.3086, 0, 0.2047], ["Cl", "2n", 0.2242, 0.5, 0.2833], ["Cl", "4o", 0.2615, 0.3096, 0.7208]], "relaxed_in": "r²SCAN+U+rVV10 (U = 1.7 eV on Mn)", "starting_structure": "a calculated one from the Alexandria database"}, "ground_state": {"method": "r²SCAN+U+rVV10", "program": "dft", "energy_above_hull_meV_per_atom": 82, "magnetic_order": "antiferromagnetic", "kind_of_order_is_decided_in_this_method": false}, "notes_on_the_results": {"notes": ["Every transition is moved up by 0.79 eV, which makes the least direct gap 1.65 eV, as in HSE06. That is also its band gap, to within 0.02 eV.", "The transition across r²SCAN+U+rVV10's least direct gap is weak: its Kane energy 2|p|²/m is 0.05 eV, as a mean over polarisations. The first transition at that point whose mean Kane energy is 1 eV or more lies 2.96 eV higher.", "Some polarisation reaches 1 per μm at 1.65 eV, and at 2.01 eV all of them do, a spread of 0.36 eV. The first polarisation lies along b and the last at 32° from c, 90° apart.", "Up to 9 eV, the mean ε₂, smoothed by 0.1 eV, has peaks of 3.0 at 2.3 eV, 3.7 at 5.0 eV and 2.3 at 7.4 eV.", "Light of 589 nm lies above the direct gap, so the index there is the real part of a complex one, which we haven't tested and which can change fast with the wavelength. The mean index doesn't rise from 656 nm to 486, where it is 2.35 and 2.08, so it has no Abbe number.", "Sunlight (AM1.5G) offers 24.4 mA/cm² above the band gap of 1.64 eV, of which a film 500 nm thick on a mirror, with no reflection at its front, absorbs 23.7. With only the radiative loss of a perfect absorber with that gap, a film's efficiency would be 29.2%.", "The remaining notes are on the crystal's structure and ground state.", "The crystal's strongest bonds, judged by their lengths, formed layers before its relaxation, and now form a three-dimensional network.", "The magnetic order is undecided, since the lowest states are too close to rank with confidence.", "The gap depends on the order: in r²SCAN+U+rVV10 and on the same k-points, another state, with a net moment of 3.0 μB per formula unit, has a gap that is 0.13 eV narrower."]}, "run_times": {"this_property": ["HSE06 single point with band energies (24 atoms, 18 k-points, bands at 9 k-points, spin-polarised): 64 s on 32 vCPUs (Intel Xeon).", "r²SCAN+U+rVV10 single point with independent-particle optics (24 atoms, 72 k-points, 36-point k-mesh for the optics, 228 bands, k·p interpolation between the k-points, spin-polarised): 62 s on 16 vCPUs (AMD EPYC).", "r²SCAN+U+rVV10 single point with independent-particle optics (24 atoms, 72 k-points, 1 k-point for the optics, 56 empty bands, spin-polarised): 32 s on 16 vCPUs (AMD EPYC).", "Together these used 59 vCPU-minutes."]}}